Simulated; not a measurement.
{"formula": "Sr2Pd4AgGe3", "space_group": "P-4m2", "property": "orbital make-up of the electronic states", "method": {"name": "r²SCAN, with Löwdin's projections of the states", "program": "our DFT code", "known_error": "In our tests on 61 crystals, our DFT code and VASP agreed within 0.05 eV on a centre and 1 point on a share nine times in ten, but another choice of orbitals often changes a share by 10 to 60% of itself, and typically moves a centre by 0.1 eV, or by 0.3 for an early metal's d and 0.7 for a metal's p."}, "notes": ["Our DFT code projects the states on free atoms' orbitals, made orthogonal by Löwdin's method, and our own script averages over energy, so counts and shares are approximate.", "A shell's centre is the mean energy of the middle 80% of its filled states, over all its element's atoms, and its marks are the means around their 10% and 90% points. Its count includes its share of the bonds, so a formally empty shell has one too.", "Energies are from the Fermi level, and states are counted down to −12 eV, or −17 for Ge 4s and Ge 4p. A shell may have gaps between its marks, so its centre is a mean and needn't be a level. Weight in a distant band can pull a mark far out, and the centre too.", "Densities of states are of both spins, and are converged to about 5%, except beside narrow peaks and in dips. Those at the Fermi level are averaged over about 0.1 eV, so beside a steep edge they take in its tail.", "The rest of the states lies in shells that aren't named, such as most elements' outer s, or in no orbital, as between the atoms. Most metals' empty p shells aren't projected on, so their neighbours' counts and shares take in part of that weight.", "The empty d shell of Sr is projected on for the shares, and not for the counts.", "The d shell of Sr is wide enough to take in part of the neighbours' states, so its weight at the Fermi level can be too high."], "values": {"filled_shells": {"Pd 4d": {"electrons_per_atom": 9.4, "centre_eV": -3.31, "lower_mark_eV": -4.9, "upper_mark_eV": -1.9}, "Ag 4d": {"electrons_per_atom": 9.9, "centre_eV": -4.86, "lower_mark_eV": -5.4, "upper_mark_eV": -2.7}, "Ge 4s": {"electrons_per_atom": 1.6, "centre_eV": -8.74, "lower_mark_eV": -9.8, "upper_mark_eV": -2.7}, "Ge 4p": {"electrons_per_atom": 3.1, "centre_eV": -2.98, "lower_mark_eV": -5.2, "upper_mark_eV": -0.4}}, "states_at_the_fermi_level_per_eV_per_atom": 0.45, "mean_states_per_eV_per_atom_in_ranges_from_the_fermi_level": {"−1.5 to 0 eV": 0.45, "−0.3 to 0 eV": 0.48, "0 to 0.3 eV": 0.48, "0 to 1.5 eV": 0.41}, "shares_at_the_fermi_level_percent": {"Ge 4p": 42, "Pd 4d": 24, "Sr 4d": 18, "Ge 4s": 3, "Ag 4d": 1, "the rest": 11}, "states_at_the_fermi_level_per_eV_per_atom_of_its_element": {"Sr 4d": 0.4, "Pd 4d": 0.28, "Ag 4d": 0.063, "Ge 4s": 0.046, "Ge 4p": 0.63}}, "structure": {"cell": {"a": 4.419, "c": 10.317}, "sites": [["Sr", "2g", 0, 0.5, 0.2521], ["Pd", "1a", 0, 0, 0], ["Pd", "1b", 0.5, 0.5, 0], ["Pd", "2g", 0, 0.5, 0.6429], ["Ag", "1c", 0.5, 0.5, 0.5], ["Ge", "1d", 0, 0, 0.5], ["Ge", "2g", 0, 0.5, 0.8815]], "relaxed_in": "r²SCAN", "starting_structure": "a calculated one from the Alexandria database"}, "ground_state": {"method": "r²SCAN", "program": "our DFT code", "energy_above_hull_meV_per_atom": 24, "magnetic_order": "none"}, "notes_on_the_results": {"notes": ["Within 1.5 eV of the Fermi level the density of states, per eV and atom and averaged over about 0.1 eV, is highest (0.57) at the lower end of that range. Within 1.5 eV of the Fermi level it is lowest (0.30) at −1.15 eV."]}, "run_times": {"this_property": ["Our DFT code, r²SCAN single point with density of states, 2 runs (10 atoms, 256 k-points, 1,575-point k-mesh for the density of states): 30 to 36 s each on 16 vCPUs (AMD EPYC).", "Of these, the runs added for the analysis of the shells (methods run: r²SCAN) used 9.6 vCPU-minutes.", "Of these, the runs added for the analysis of the Fermi level (methods run: r²SCAN) used 8.0 vCPU-minutes.", "A calculation may also rest on runs that weren't added for it."]}}